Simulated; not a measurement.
{"formula": "BiAuOTe", "space_group": "P4/nmm", "property": "surface energy and band edges", "of": {"face": "(1 0 2)", "termination": "AuO, with Te at 0.29 Å beneath it as cut"}, "method": {"name": "r²SCAN on a slab, with HSE06 for the band edges that are marked so", "program": "dft", "known_error": "In our tests on ten faces, ionisation energies were on average 0.4 eV off in HSE06 and 0.8 in r²SCAN, and up to 1.1 and 1.7 too low (MgO), and seven faces' affinities 0.3 and 0.4 eV off on average, and up to 0.9 and 1.2; the surface energy is untested."}, "notes": ["The cut breaks 7.5 Bi–Te (3.39 Å), 3.8 Au–Te (2.92 Å) and 3.8 Bi–O (2.36 Å) bonds per nm², besides 3.8 Au–Au (2.87 Å) contacts, for the two new faces together.", "The slab is bare and stoichiometric. A learned potential (PET-OMat) chose its cut and starting positions, from which r²SCAN relaxed it, with its middle held. A reconstruction may have been missed.", "The remaining notes are on the crystal's structure and ground state.", "The ground state's two gaps alone don't show whether spin–orbit coupling has inverted the bands.", "Without spin–orbit coupling, the gap in r²SCAN of a compound of Pb, Bi or Po can be far wider than the real one, as it is in PbTe and Bi₂Te₃.", "With spin–orbit coupling a gap in r²SCAN is usually too narrow, unless the bands are inverted, so it needn't be nearer the real one than the gap without."], "caution": "Some of these results are doubtful; see the notes after them.", "structure": {"origin_choice": 2, "cell": {"a": 4.054, "c": 10.251}, "sites": [["Bi", "2c", 0.25, 0.25, 0.3812], ["Au", "2a", 0.75, 0.25, 0], ["O", "2b", 0.75, 0.25, 0.5], ["Te", "2c", 0.25, 0.25, 0.795]], "relaxed_in": "r²SCAN", "starting_structure": "a calculated one from the Open Quantum Materials Database", "slab": {"atoms": 48, "thickness_A": 19.1, "surface_cell": {"a": 4.05, "b": 13.07, "gamma": 90.0}}}, "values": {"surface_energy_J_per_m2": null, "ionisation_energy_eV": 4.58, "electron_affinity_eV": 4.33, "ionisation_energy_hse06_eV": 4.74, "electron_affinity_hse06_eV": 4.21, "gap_at_face_eV": 0.25, "tensile_surface_stress_averaged_over_directions_N_per_m": 0.1, "outer_atoms_move_out_from_slab_middle_A": {"O": -0.33, "Au": -1.22}}, "ground_state": {"method": "r²SCAN", "program": "dft", "energy_above_hull_meV_per_atom": 99, "magnetic_order": "none"}, "notes_on_the_results": {"notes": ["Relaxed in a learned potential, the crystal would itself distort in this face's cell. That may have lowered the surface energy by up to 0.06 J/m², so it isn't given as a value. The slab's free planes may have distorted too, so its other values are less sure.", "Relaxing forms new Au–Au bonds of 2.77 Å in place of severed ones.", "It moves Au atoms by up to 1.3 Å, so the values are of a face that has rearranged, and may no longer end as it was cut.", "HSE06 was run on a mesh that is coarse for a slab with no gap, so its band edges are less sure.", "The values leave out spin–orbit coupling, which takes the crystal's gap from 0.25 to 0.11 eV, and can move both band edges. If it inverts the bands, the real face may have states that cross the gap.", "Another cut of this face, which the learned potential puts about as low or lower, wasn't calculated to the end or failed a check."]}, "run_times": {"this_property": ["The learned potential PET-OMat, first guess at the structure, which DFT may not use (8 atoms): 13 s on 4 vCPUs (AMD EPYC).", "The learned potential PET-OMat, screening and relaxations of candidate slabs, 3 runs (at most 128 atoms): from 50 s (1 face) to 7.4 min (12 faces) on 16 vCPUs, summing to 9.8 min.", "r²SCAN relaxation in a fixed cell, 9 runs (cell with vacuum): from 36 s (32 atoms, 12 k-points, 6 steps) to 3.4 min (48 atoms, 27 k-points, 10 steps) on 16 vCPUs (Intel Xeon), summing to 11 min.", "r²SCAN single point, 8 runs (cell with vacuum): from 17 s (32 atoms, 6 k-points) to 2.0 min (48 atoms, 70 k-points) on 16 vCPUs (Intel Xeon), summing to 7.0 min.", "r²SCAN single point, 5 runs: from 12 s (16 atoms, 100 k-points) to 2.5 min (8 atoms, 1,470 k-points) on 4 vCPUs (Intel Xeon), summing to 5.5 min.", "r²SCAN single point with band energies, 3 runs (48 atoms, cell with vacuum): from 95 s (25 k-points, bands at 28 k-points) to 2.5 min (70 k-points, bands at 21 k-points) on 16 vCPUs (Intel Xeon), summing to 6.0 min.", "r²SCAN single point with band energies (8 atoms, 147 k-points, bands at 1 k-point): 7 s on 4 vCPUs (Intel Xeon).", "HSE06 single point with band energies, 2 runs (8 atoms, 147 k-points): 30 s (bands at 5 k-points) and 43 s (bands at 6 k-points) on 16 vCPUs.", "HSE06 single point, 3 runs (32 atoms, cell with vacuum): from 78 s (9 k-points) to 3.4 min (10 k-points) on 16 vCPUs (Intel Xeon), summing to 6.9 min.", "Together these used 12 vCPU-hours.", "These runs were for 4 cuts of its faces together."]}}